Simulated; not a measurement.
{"material": "amorphous Fe₄₂Co₃₁Mo₁₅Ta₁₂", "nominal_atomic_percent": {"Co": 31.0, "Fe": 42.0, "Mo": 15.0, "Ta": 12.0}, "how_its_cells_were_made": "The learned potential PET-OMat-S 1.0 cooled 4 melts of about 100 atoms (starting temperature 1900 to 2000 K) at 15 to 140 K/ps, with its pressure corrected to DFT's, to 45% of their starting temperature, and then to 300 K in a few ps. VASP, in r²SCAN at one k-point, with collinear spin from a ferromagnetic start, then relaxed each glass's atoms and volume at 0 K. So fast a quench leaves more disorder than a real glass has, and the composition may really crystallise or unmix.", "cell": "Number 4 of 4. One cell's values scatter about the glass's.", "atoms_in_the_cell": {"Co": 32, "Fe": 43, "Mo": 15, "Ta": 12}, "structure": {"method": "A learned potential's quench, relaxed in r²SCAN by VASP.", "cubic_cell_side_angstrom": 10.955, "positions_angstrom": {"Co": [[8.09, 6.65, 2.88], [9.74, 5.66, 4.25], [5.58, 3.03, 7.87], [3.83, 2.03, 9.04], [5.73, 9.21, 9.87], [0.03, 10.94, 4.93], [1.31, 8.6, 4.54], [2.54, 7.87, 10.48], [5.87, 0.85, 8.81], [9.11, 8.23, 7.41], [5.59, 2.91, 5.32], [7.45, 9.41, 6.21], [2.36, 0.4, 4.61], [0.9, 7.72, 8.61], [2.52, 0.97, 2.14], [2.28, 9.85, 0.76], [7.37, 1.95, 4.08], [4.97, 3.75, 1.54], [8.31, 3.87, 5.53], [6.72, 0.37, 10.91], [8.88, 2.28, 0.55], [1.89, 7.55, 2.04], [3.1, 5.65, 0.54], [4.3, 6.19, 7.58], [6.3, 5.3, 8.9], [8.5, 10.78, 4.51], [9.1, 9.15, 2.21], [2.54, 0.23, 7.85], [1.61, 4.65, 6.59], [3.95, 5.53, 5.16], [5.96, 10.9, 5.0], [10.25, 4.44, 0.75]], "Fe": [[5.12, 9.37, 3.48], [9.48, 10.89, 6.89], [7.94, 4.5, 1.4], [4.54, 1.71, 0.38], [7.59, 10.01, 8.52], [1.62, 3.97, 10.63], [0.97, 4.65, 2.42], [10.02, 9.69, 8.97], [10.59, 7.08, 2.56], [8.43, 9.64, 10.86], [5.73, 6.88, 3.48], [2.46, 7.19, 6.34], [0.07, 4.98, 8.87], [6.39, 7.72, 7.68], [1.16, 1.78, 6.16], [3.42, 9.6, 5.68], [0.16, 3.93, 4.94], [10.59, 2.72, 9.93], [2.76, 3.17, 1.65], [3.47, 7.62, 3.95], [7.29, 8.77, 3.94], [9.43, 0.97, 2.59], [3.73, 5.46, 2.74], [5.37, 10.11, 7.25], [8.48, 5.77, 7.68], [9.77, 7.11, 9.38], [4.67, 10.42, 1.18], [9.62, 1.85, 5.1], [0.24, 0.85, 8.43], [8.67, 1.28, 9.19], [2.36, 5.83, 8.84], [5.18, 7.91, 5.7], [0.32, 2.4, 1.36], [0.76, 1.96, 3.56], [2.95, 9.77, 2.98], [6.95, 2.32, 1.8], [8.96, 6.84, 0.77], [4.72, 7.0, 9.82], [1.75, 2.98, 8.38], [3.93, 10.62, 9.83], [7.76, 3.45, 7.96], [3.69, 3.93, 7.06], [1.48, 9.87, 9.51]], "Mo": [[0.7, 6.26, 0.09], [1.51, 6.08, 4.33], [1.92, 1.29, 10.53], [7.03, 10.87, 2.43], [4.24, 7.88, 1.38], [10.91, 8.6, 0.28], [6.7, 8.41, 1.38], [6.56, 3.04, 10.34], [9.34, 3.51, 3.09], [6.07, 5.87, 0.74], [7.43, 7.33, 9.81], [8.56, 4.77, 9.99], [4.3, 4.31, 9.83], [10.54, 0.23, 0.1], [7.88, 6.79, 5.47]], "Ta": [[0.84, 9.5, 6.86], [9.74, 8.52, 4.77], [3.49, 8.58, 8.17], [10.75, 6.39, 6.63], [4.12, 1.36, 6.39], [4.78, 1.45, 3.22], [6.16, 5.14, 6.39], [0.46, 10.08, 2.64], [7.32, 1.33, 6.65], [10.12, 3.13, 7.34], [6.43, 4.39, 3.53], [2.85, 3.33, 4.36]]}}, "density": {"method": "The volume that VASP's r²SCAN gave after the learned potential's quench.", "known_error": "Against 31 measured amorphous metals it was 3% high on average, and its root-mean-square error in a change was 9%.", "g_per_cm3": 9.98}}